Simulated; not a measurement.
{"formula": "La3Ni2Pd2Si4", "space_group": "Immm", "property": "electric field gradients and quadrupole couplings", "method": {"name": "r²SCAN", "program": "our DFT code", "known_error": "In our tests on 74 crystals, 83 quadrupole couplings of various elements lay typically 10% from the measured ones, and within 25% four times in five, though small ones can be far off."}, "notes": ["The gradients are for atoms at rest. Vzz is the tensor's principal value of largest size. A coupling is the size of eQVzz/h, for the isotope's tabulated quadrupole moment Q (Stone, IAEA, INDC(NDS)-0833, 2021). A site's number counts its element's sites in the structure's order.", "The gradient at Pd is what is left of large parts that cancel. In our repeats of gradients over 0.3 × 10²¹ V/m² that passed our other checks, our DFT code's and VASP's sizes differed by over a quarter at 3 of 36 sites of Pd and 12 of 55 of Pt.", "The gradient at Ni is less sure than the known error says. In our repeats of gradients over 0.3 × 10²¹ V/m² that passed our other checks, our DFT code's and VASP's sizes differed by over a quarter at 17 of 48 sites of Ni and 12 of 44 of Ir, against 4% of all others."], "caution": "Some of these results are doubtful; see the notes after them.", "values": {"sites": {"La1": {"Vzz_1e21_V_per_m2": -3.16, "asymmetry": 0.7, "Vzz_axis": "along b", "isotope": "139La", "quadrupole_coupling_size_MHz": 15.7, "highest_NQR_line_MHz": 3.2}, "La2": {"Vzz_1e21_V_per_m2": -6.65, "asymmetry": 0.53, "Vzz_axis": "along b", "isotope": "139La", "quadrupole_coupling_size_MHz": 33.1, "highest_NQR_line_MHz": 6.88}, "Ni": {"Vzz_1e21_V_per_m2": 4.76, "asymmetry": 0.72, "isotope": "61Ni", "quadrupole_coupling_size_MHz": 18.7, "highest_NQR_line_MHz": 10.1}, "Pd": {"Vzz_1e21_V_per_m2": 2.6, "asymmetry": 0.44, "isotope": "105Pd", "quadrupole_coupling_size_MHz": 41.5, "highest_NQR_line_MHz": 12.0}, "Si1": {"Vzz_1e21_V_per_m2": 2.36, "asymmetry": 0.47}, "Si2": {"Vzz_1e21_V_per_m2": -0.9, "asymmetry": 0.37}}}, "structure": {"cell": {"a": 4.154, "b": 4.313, "c": 23.931}, "sites": [["La", "2a", 0, 0, 0], ["La", "4j", 0.5, 0, 0.145], ["Ni", "4j", 0.5, 0, 0.4026], ["Pd", "4i", 0, 0, 0.2481], ["Si", "4i", 0, 0, 0.4487], ["Si", "4j", 0.5, 0, 0.306]], "relaxed_in": "r²SCAN", "starting_structure": "a calculated one from the Open Quantum Materials Database"}, "ground_state": {"method": "r²SCAN", "program": "our DFT code", "energy_above_hull_meV_per_atom": 48, "magnetic_order": "none"}, "notes_on_the_results": {"notes": ["At Ni, Pd, Si1 and Si2, a coarser mesh of k-points may change the gradient by up to a quarter, or by 0.04 × 10²¹ V/m² where it is small."]}, "run_times": {"this_property": ["Our DFT code, r²SCAN single point with electric field gradients, 2 runs (11 atoms): 12 s (880 k-points) and 13 s (480 k-points) on 16 vCPUs (AMD EPYC)."]}}